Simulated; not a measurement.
{"capacitor": "A film of tetragonal (P4mm) PbTiO₃ (001), 17 cation planes thick, ending in PbO, at the polar bulk's lattice, between Rh-ended RhAl(001) electrodes", "model": "It's a periodic stack at 0 K, which starts as one domain with abrupt, coherent interfaces, though the search may move their outermost anions. One slab of the electrode joins the film's top to the next image's bottom, which shorts the capacitor. The cell's area is 15.0 Å², each plane has 1 of the film's cations, and the electrodes are strained onto it. All but three planes at each face of the film move sideways as one, so in its middle the octahedra can't tilt, nor the film polarise in its plane. Each electrode is centred on the fourfold axis of a simple perovskite's cell, and the stack is held to whatever symmetry it has.", "method": "Plane-wave PAW DFT in VASP 6.6.1 at 520 eV, with 6 irreducible k-points, Gaussian smearing of 0.15 eV and no spin. For each face the learned potential PET-MAD proposed structures, from the registries that keep a simple perovskite's fourfold axis, at one orientation of the electrode. Where it found several low ones, they were ranked by three DFT steps each, in a film of 9 cation planes whose middle was held as in the bulk. The whole stack's atoms and its third cell vector were then relaxed in r²SCAN+rVV10, with PET-MAD proposing the steps. Every other method is a single point on that structure. A barrier is the distance from the Fermi level to the film's band edge, extrapolated to its outermost cations along the straight line of the electrostatic potential at its middle's atoms, whose slope is the field. In a polar (001) fluorite that line is fitted with a tail from each face, which falls to 31% a plane, so its field is the one that the middle would have without the faces' distortions. r²SCAN+rVV10's edges are those of a crystal that repeats the film's middle, on a Γ-centred mesh and without spin–orbit coupling. Each other method's edges are those, moved by its difference from r²SCAN+rVV10 in the bulk. r²SCAN+rVV10, PBEsol, LDA and RPBE, whose gaps are too small, are each self-consistent in the whole stack, as is TASK, whose gap is wider. The values with HSE06's edges keep r²SCAN+rVV10's potential and Fermi level in the stack. HSE06's shift of the bulk's edges is calculated with the PAW file Pb_d, and everything else with Pb_d_GW. The polarisation is the Berry phase of the crystal that repeats the middle, and the displacement field adds the electrons' response to the film's field, by PBEsol's optical permittivity. A layer's offset is null where it lacks a fifth or more of the bulk's anions. A contact is a pair within 1.2 times the sum of its covalent radii, and isn't a bond where anions lie between two metals.", "known_errors": "These ideal interfaces miss our marks against measured ones, which are rough, oxidised and full of defects. Our 52 barriers with HSE06's edges are a mean of 0.6 eV (28%) off, counting three that we couldn't calculate as wholly wrong, and their changes between electrodes 0.47 eV (94%), with 71% of signs right. In GaN the Fermi level always came out too near the valence band, by up to 1.2 eV. In our own tests, HSE06 in the whole stack differed from its edges alone by a mean of 0.15 eV, and by up to 0.7 (25%). An electrode twice as thick moved two stacks' barriers by up to 0.07 eV (3%), and Quantum ESPRESSO matched VASP's PBEsol barriers to a mean of 0.01 eV (under 1%). The barriers' changes on switching also miss our mark. Eight are a mean of 0.7 eV (130%) from measured ones, which is worse than guessing no change. SrRuO₃'s screening length on BaTiO₃ is 2.1 and 3.4 times two measured ones. An electrode twice as thick moved two stacks' changes by 0.05 eV (14 and 10%). Faces of nearly the same energy can have very different barriers, and the search can miss a lower one. Between HfO₂, Hf₀.₅Zr₀.₅O₂ and ZrO₂ on one electrode, beyond the usual shift between those films, 30% of the barriers differed by over 0.25 eV (14% of their mean), and the worst by 2.5 eV, which can reverse the change on switching. So such a difference may come from the face that was found, and not from the film or electrode.", "numerical_checks": "The relaxation took 8 DFT points, and left a largest force of 0.037 eV/Å. A single point with spin ended with no moment over 0.05 µB. A finer k-mesh moves PBEsol's barriers by up to 0.016 eV (1.0% of its gap), and the voltage across the film from -0.284 to -0.256 V (by 10%).", "doubts": ["The electrode is strained by up to 7.8%."], "the_film's_bulk": {"lattice": "stress-free", "atoms_in_its_cell": 5, "that_cell's_r²SCAN+rVV10_edges_A": [3.879, 3.879, 4.179], "angles_deg": [90.0, 90.0, 90.0], "gaps_eV": {"r²SCAN+rVV10": 2.04, "PBEsol": 1.7, "LDA": 1.64, "RPBE": 1.78, "TASK": 2.55, "HSE06": 2.94}, "the_polar_phase's_r²SCAN+rVV10_polarisation_across_the_film_uC_per_cm2": 91.8, "its_PBEsol_optical_permittivity": 6.77}, "the_electrodes": {"crystal": "CsCl-type RhAl", "face": "Rh-ended RhAl(001)", "r²SCAN+rVV10_bulk_a_b_c_A": [2.975, 2.975, 2.975], "principal_strains_to_fit_the_film_percent": [-7.8, -7.8], "atomic_planes": 7, "atoms_in_its_first_plane": {"Rh": 2}}, "on_switching": {"about": "The downward state is the upward one inverted. Each electrode keeps one registry in both polarities, but its bonding can change. The effective screening length is ε₀ times the barrier's change over the displacement field's, and is negative where that bonding outweighs the imperfect screening.", "either_electrode": {"electron_barrier_with_the_polarisation_pointing_away_less_towards_it_eV": {"r²SCAN+rVV10": 0.26, "PBEsol": 0.28, "LDA": 0.31, "RPBE": 0.3, "TASK": 0.35, "the_methods_agree_in_sign": "yes", "PBEsol_on_a_finer_k-mesh": 0.26}, "r²SCAN+rVV10_effective_screening_length_A": 0.013}}, "polarised_upwards": {"outcome": "It stays polar, with 97% of the bulk's polarisation across its middle.", "between_the_outermost_cation_planes_A": 33.29, "barriers_at_the_bottom_and_top_eV": {"HSE06's edges on r²SCAN+rVV10's line-up": {"for_electrons": [1.41, 1.15], "for_holes": [1.53, 1.79]}, "r²SCAN+rVV10": {"for_electrons": [0.88, 0.63], "for_holes": [1.16, 1.41]}, "PBEsol": {"for_electrons": [0.76, 0.48], "for_holes": [0.93, 1.22]}, "LDA": {"for_electrons": [0.72, 0.42], "for_holes": [0.91, 1.22]}, "RPBE": {"for_electrons": [0.79, 0.49], "for_holes": [0.99, 1.29]}, "TASK": {"for_electrons": [1.08, 0.72], "for_holes": [1.47, 1.83]}, "PBEsol_on_a_finer_k-mesh": {"for_electrons": [0.75, 0.49], "for_holes": [0.95, 1.2]}}, "upward_field_in_the_film_MV_per_cm": {"r²SCAN+rVV10": -0.8, "PBEsol": -0.9, "LDA": -0.9, "RPBE": -0.9, "TASK": -1.1}, "r²SCAN+rVV10_in_the_middle": {"upward_polarisation_of_its_structure_at_no_field_uC_per_cm2": 89.3, "upward_displacement_field_uC_per_cm2": 88.8, "strain_across_the_film_percent": -0.3}, "r²SCAN+rVV10_cation_planes_from_the_bottom": {"height_A": [0.0, 1.88, 4.11, 6.05, 8.28, 10.22, 12.45, 14.39, 16.62, 18.55, 20.78, 22.72, 24.95, 26.88, 29.11, 31.06, 33.29], "cations'_offset_above_their_layer's_anions_A": [0.53, 0.31, 0.46, 0.33, 0.46, 0.33, 0.45, 0.33, 0.45, 0.33, 0.45, 0.33, 0.45, 0.33, 0.46, 0.34, 0.44], "that_offset_in_the_bulk_A": [0.47, 0.34, 0.47, 0.34, 0.47, 0.34, 0.47, 0.34, 0.47, 0.34, 0.47, 0.34, 0.47, 0.34, 0.47, 0.34, 0.47], "states_at_the_Fermi_level_per_eV_and_cation": [0.15, 0.05, 0.0062, 0.0021, 0.00019, 8.7e-05, 1.3e-05, 4.2e-06, 2.7e-06, 2.9e-06, 2e-05, 7.1e-05, 0.00024, 0.0012, 0.0038, 0.033, 0.11], "cations'_mean_Bader_charge_e": [1.38, 2.29, 1.43, 2.29, 1.43, 2.29, 1.43, 2.29, 1.43, 2.29, 1.43, 2.29, 1.43, 2.29, 1.43, 2.29, 1.06]}, "r²SCAN+rVV10_interfaces": {"bottom": {"outermost_cations_to_the_electrode's_first_plane_A": 2.58, "that_plane's_buckling_A": 0.19, "outermost_non-metals'_heights_beyond_those_cations_A": {"O": [0.53]}, "contacts_from_the_film_to_the_electrode": [{"pair": "O–Rh", "per_nm2": 6.6, "shortest_and_mean_A": [1.95, 1.95]}, {"pair": "Pb–Rh", "per_nm2": 6.6, "shortest_and_mean_A": [2.67, 2.67]}], "Bader_charge_of_the_electrode's_nearer_half_e_per_nm2": 1.69, "outermost_non-metals'_mean_Bader_charges_e": {"O": -1.09}, "search": "PET-MAD relaxed 4 structures, and DFT tried 2. In J/m² over the chosen one, as the mean of both polarities, they had 0.00, 0.26 in r²SCAN+rVV10, roughly, and 0.00, 0.16 on PET-MAD."}, "top": {"outermost_cations_to_the_electrode's_first_plane_A": 2.59, "that_plane's_buckling_A": 0.08, "outermost_non-metals'_heights_beyond_those_cations_A": {"O": [-0.44]}, "contacts_from_the_film_to_the_electrode": [{"pair": "Pb–Rh", "per_nm2": 6.6, "shortest_and_mean_A": [2.63, 2.63]}], "Bader_charge_of_the_electrode's_nearer_half_e_per_nm2": -1.51, "outermost_non-metals'_mean_Bader_charges_e": {"O": -1.16}, "search": "PET-MAD relaxed 4 structures, and DFT tried 2. In J/m² over the chosen one, as the mean of both polarities, they had 0.00, 0.26 in r²SCAN+rVV10, roughly, and 0.00, 0.16 on PET-MAD."}}, "r²SCAN+rVV10_structure": {"formula": "Pb9O25Ti8Rh8Al6", "cell_A": [[3.879, 0.0, 0.0], [0.0, 3.879, 0.0], [0.0, 0.0, 48.247]], "atoms_x_y_z_A": "Rh 0.00 0.00 -5.80; Rh 1.94 1.94 -5.76; Al 1.94 0.00 -4.14; Al 0.00 1.94 -4.14; Rh 0.00 0.00 -2.67; Rh 1.94 1.94 -2.48; O 1.94 1.94 -0.53; Pb 0.00 0.00 0.00; O 1.94 0.00 1.57; O 0.00 1.94 1.57; Ti 1.94 1.94 1.88; O 1.94 1.94 3.65; Pb 0.00 0.00 4.11; O 1.94 0.00 5.72; O 0.00 1.94 5.72; Ti 1.94 1.94 6.05; O 1.94 1.94 7.83; Pb 0.00 0.00 8.28; O 1.94 0.00 9.89; O 0.00 1.94 9.89; Ti 1.94 1.94 10.22; O 1.94 1.94 12.00; Pb 0.00 0.00 12.45; O 1.94 0.00 14.06; O 0.00 1.94 14.06; Ti 1.94 1.94 14.39; O 1.94 1.94 16.16; Pb 0.00 0.00 16.62; O 1.94 0.00 18.22; O 0.00 1.94 18.22; Ti 1.94 1.94 18.55; O 1.94 1.94 20.33; Pb 0.00 0.00 20.78; O 1.94 0.00 22.39; O 0.00 1.94 22.39; Ti 1.94 1.94 22.72; O 1.94 1.94 24.50; Pb 0.00 0.00 24.95; O 1.94 0.00 26.55; O 0.00 1.94 26.55; Ti 1.94 1.94 26.88; O 1.94 1.94 28.66; Pb 0.00 0.00 29.11; O 1.94 0.00 30.72; O 0.00 1.94 30.72; Ti 1.94 1.94 31.06; O 1.94 1.94 32.85; Pb 0.00 0.00 33.29; Rh 1.94 1.94 35.84; Rh 0.00 0.00 35.92; Al 1.94 0.00 37.47; Al 0.00 1.94 37.47; Rh 0.00 0.00 39.17; Rh 1.94 1.94 39.20; Al 1.94 0.00 40.81; Al 0.00 1.94 40.81"}}, "run_times": ["r²SCAN+rVV10 relaxation of the film's bulk crystal in VASP (5 atoms): 538 s on 32 vCPUs (AMD EPYC).", "r²SCAN+rVV10, PBEsol, LDA, RPBE, TASK band edges of the film's bulk crystal in VASP (5 atoms): 48 s on 32 vCPUs (AMD EPYC).", "r²SCAN+rVV10, HSE06 band edges of the film's bulk crystal in VASP (5 atoms): 689 s on 32 vCPUs (AMD EPYC).", "r²SCAN+rVV10 Berry phases and PBEsol optical permittivity of the film's bulk crystal in VASP (5 atoms): 880 s on 32 vCPUs (AMD EPYC).", "r²SCAN+rVV10 relaxation of an electrode's bulk crystal in VASP (2 atoms): 98 s on 16 vCPUs (AMD EPYC).", "search for an interface's structure with the learned potential PET-MAD, 2 runs (31 atoms): 22 to 45 s each on 8 vCPUs (Intel Xeon).", "first relaxation of a capacitor with the learned potential PET-MAD, 3 runs (36 to 56 atoms): 11 to 21 s each on 8 vCPUs (AMD EPYC, Intel Xeon).", "r²SCAN+rVV10 relaxation of a capacitor in VASP, with steps from PET-MAD, 3 runs (36 to 56 atoms): 397 to 1,968 s each on 32 vCPUs (AMD EPYC).", "r²SCAN+rVV10 single point of a capacitor in VASP, with Bader charges by critic2 (56 atoms): 336 s on 32 vCPUs (AMD EPYC).", "PBEsol, LDA, RPBE single points of a capacitor in VASP (56 atoms): 360 s on 32 vCPUs (AMD EPYC).", "PBEsol single point of a capacitor in VASP (56 atoms): 423 s on 32 vCPUs (AMD EPYC).", "r²SCAN+rVV10 single point of a capacitor with spin in VASP (56 atoms): 1,230 s on 32 vCPUs (AMD EPYC).", "TASK single point of a capacitor in VASP (56 atoms): 321 s on 32 vCPUs (Intel Xeon).", "r²SCAN+rVV10 band edges and Berry phase of a crystal that repeats the film's middle in VASP (5 atoms): 135 s on 32 vCPUs (AMD EPYC)."]}